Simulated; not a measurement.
{"molecule": "GeMe3(dmae)", "what": "How (2-dimethylaminoethoxy)trimethylgermane ionises, takes up an electron and breaks into ions, in the gas", "formula": "C7H19GeNO", "ligands": {"Me": "methyl", "dmae": "2-dimethylaminoethoxo"}, "about": "Each species is calculated as one molecule in vacuum, in its lowest form found. Molecules are chosen to fill series, and some have never been made.", "series": ["The ions of MMe3(dmae), in the gas", "The ions of GeMe3X, in the gas", "Ions by the loss of Me from MMe3(dmae), in the gas", "Ions by the loss of Me from GeMe3X, in the gas", "Ions by the loss of dmae from MMe3(dmae), in the gas", "Ions by the loss of X from GeMe3X, in the gas"], "method": {"program": "PySCF 2.15.1, with density fitting. Our own code converges most of its orbitals, by direct minimisation, moves the atoms, and does some of its sums in a faster order.", "structures": "Relaxed in ωB97X-D3(BJ) and def2-TZVP (def2-SVP on C and H past 12 atoms), with core potentials beyond Kr, and with diffuse s and p functions for an anion. Differences of its forces gave the harmonic vibrations. Hirshfeld's charges and spins rest on spherical, spin-restricted Hartree–Fock atoms in their ground configurations, with fractional fillings.", "search": "A neutral's shapes, conformers and spins were searched with the learned potential OrbMol-v2, and then with DFT. Each ion was relaxed in its likely spins, first in def2-SVP, from the neutral's structure, from forms that the potential proposed and, with up to 8 atoms, from stretched and bent ones. It's the lowest form that any start reached, even if its bonds changed. Other isomers weren't searched for, and may lie lower. dmae⁺ was also given a start with a hydrogen moved on to its N. For dmae⁺, a low form with other bonds that the search had passed over was then tried in ωB97M-V. Whatever its spin, such a further form is given only if, with the shared terms, it's over 0.05 eV below the first in ωB97M-V, and below it in another functional too.", "energies": "Differences of single points on those structures, with all electrons and scalar relativity (X2C), in x2c-TZVPPall with diffuse s, p and d functions (on H, x2c-TZVPall with a diffuse s). Each electronic state is the lowest found in ωB97X-D3(BJ), and the other methods start from it. Open shells are unrestricted, and so is a singlet where that was found to lower it. The main method is ωB97M-V, whose VV10 term is added after convergence, and B2GP-PLYP is a double hybrid. Each species has the spin that is lowest in ωB97M-V, unless all three other functionals put another lower. PBE0, and r²SCAN more so, tend to spread a hole or an extra electron too widely, which makes such ions too stable. An anion counts only if it holds its electron, in ωB97M-V and at its own structure, since the energy of one that doesn't depends on the basis.", "shared_terms": "Every method's value includes the same spin–orbit shift, from two-component X2C with Boettger's screening, in a split-valence basis, with 30% exact and 70% non-collinear Slater exchange, whose spin part is scaled where a transition metal's spin would otherwise change. In tests that scaling itself lowered a state by up to 0.14 eV (2% of an ionisation energy), and which states had it isn't recorded. The shift can also miss much of a degenerate level's lowering, which matters most in small radicals of heavy metals. Adiabatic values and thresholds are for 0 K, with the same unscaled zero-point energies. Vertical ones have none. An affinity is positive where the anion lies below the neutral.", "neutrals_whose_search_was_refined_in_PBE0-D3(BJ)_in_dft": ["GeMe3(dmae)", "CH3", "GeMe3", "dmae"]}, "checks_against_measurements": ["On 58 measured vertical ionisation energies of main-group molecules (all closed-shell, and mostly halides, hydrides and organics), ωB97M-V is off by a mean of 0.14 eV (1.3%), which passes the limit of 3% that was set beforehand, as do its trends. It had no case like this one, so this counts as unchecked.", "On 34 measured adiabatic ionisation energies of main-group molecules (mostly small hydrides, halides and alkyls, and none of Ga, In, Sn or Zn), ωB97M-V is off by a mean of 0.16 eV (1.6%), which passes the limit of 3% that was set beforehand, as do its trends. It had no case like this one, so this counts as unchecked.", "On 16 measured thresholds of dissociative ionisation (of halomethanes, three hydrides and three carbonyls), ωB97M-V is off by a mean of 0.25 eV (2.1%), which passes the limit of 3% that was set beforehand, as do its trends. It had no case like this one, so this counts as unchecked.", "Vertical affinities and the other thresholds have no check of their own."], "check_of_the_search": "120 of these molecules, of up to 25 atoms, were drawn at random and calculated again from other starts, with twice the search. Of 63 main-group ones, 59 kept their ionisation energies and adiabatic affinity within 0.05 eV (about 0.5% of an ionisation energy), and in 1 a value changed by over 0.2 eV or only one search found the ion. Of 57 with a transition metal, 54 kept their ionisation energies and adiabatic affinity within 0.05 eV (about 0.5% of an ionisation energy), and in none a value changed by over 0.2 eV or only one search found the ion.", "check_in_a_second_code": "Psi4 1.11 repeated ωB97M-V's single points for 56 small molecules drawn at random, from its own first guess and with no search for the electronic state. Of 99 adiabatic ionisation energies and affinities, 88 agree within 0.02 eV (about 0.2% of an ionisation energy, or 1% of an affinity), and 9 differ by over 0.1 eV. In 8 of those Psi4's total energies are the higher, as they would be if it stopped in a higher state. The median difference is 0.3 meV. ", "ionisation": {"vertical_ionisation_energy": {"eV": {"ωB97M-V": 8.32, "PBE0-D3(BJ)": 7.99, "r²SCAN-D4": 7.71, "B2GP-PLYP-D3(BJ)": 8.31}, "agreement": "They agree on its sign, and span 0.61 eV (7% of ωB97M-V's).", "of_which_eV": {"spin–orbit": 0.0}}, "adiabatic_ionisation_energy": {"eV": {"ωB97M-V": 7.21, "PBE0-D3(BJ)": 7.0, "r²SCAN-D4": 6.89, "B2GP-PLYP-D3(BJ)": 7.19}, "agreement": "They agree on its sign, and span 0.32 eV (4% of ωB97M-V's).", "of_which_eV": {"zero-point": -0.04, "spin–orbit": 0.0}}, "the_ion's_relaxation_from_the_neutral's_structure_in_ωB97M-V_eV": -1.07, "the_orbital_that_is_emptied_in_ωB97M-V": {"percent_on": {"N 2p": 61, "H 1s": 20, "C 2p": 9}, "rms_radius_Å": 1.8, "without_that_electron_it_is_a": "doublet"}}, "attachment": {"notes": ["At the neutral's structure, GeMe3(dmae)⁻ isn't bound in these calculations, so no vertical affinity is given.", "No form of GeMe3(dmae)⁻ was found that holds its electron and lies less than 1 eV above GeMe3(dmae), in ωB97X-D3(BJ) and without zero-point energy."]}, "breaking": {"a_threshold_is": "The least energy that an electron has to bring, for two parts at rest in their lowest forms. An ion can appear later than that, since no barrier or rate of breaking is calculated, and attachment happens only at the molecule's resonances, which aren't calculated either. A negative threshold means that the step gives out energy. To break a bond into neutrals or an ion pair, an electron usually has to excite the molecule first, which can take several eV more than the energy given. Only the breaks that are listed were calculated, and another, such as one within a ligand or the loss of H2 or HX, may need less.", "breaks": [{"parts": [{"species": "GeMe2(dmae)", "name": "(2-dimethylaminoethoxo)dimethylgermanium", "spins": {"GeMe2(dmae)": "doublet", "GeMe2(dmae)⁺": "singlet", "GeMe2(dmae)⁻": "singlet"}, "in_ωB97M-V_eV": {"adiabatic ionisation energy, to GeMe2(dmae)⁺ (rearranged)": 4.44, "adiabatic electron affinity": 1.54}, "notes": ["GeMe2(dmae)⁺ has 1 new Ge–N contact at a bonding distance (2.01 Å)."]}, {"species": "CH3", "name": "methyl radical", "spins": {"CH3": "doublet", "CH3⁺": "singlet", "CH3⁻": "singlet"}, "in_ωB97M-V_eV": {"adiabatic ionisation energy": 9.74, "adiabatic electron affinity": 0.05}}], "thresholds": [{"bond dissociation energy at 0 K": "GeMe3(dmae) → GeMe2(dmae) + CH3", "eV": {"ωB97M-V": 3.34, "PBE0-D3(BJ)": 3.21, "r²SCAN-D4": 3.0, "B2GP-PLYP-D3(BJ)": 3.28}, "agreement": "They agree on its sign, and span 0.34 eV (10% of ωB97M-V's).", "of_which_eV": {"zero-point": -0.21, "spin–orbit": 0.0}}, {"dissociative ionisation": "e⁻ + GeMe3(dmae) → GeMe2(dmae)⁺ (rearranged) + CH3 + 2 e⁻", "eV": {"ωB97M-V": 7.78, "PBE0-D3(BJ)": 7.69, "r²SCAN-D4": 7.59, "B2GP-PLYP-D3(BJ)": 7.64}, "agreement": "They agree on its sign, and span 0.19 eV (2% of ωB97M-V's).", "of_which_eV": {"zero-point": -0.1, "spin–orbit": 0.0}, "dissociation_energy_of_GeMe3(dmae)⁺_into_these_in_ωB97M-V_eV": 0.57}, {"dissociative ionisation": "e⁻ + GeMe3(dmae) → GeMe2(dmae) + CH3⁺ + 2 e⁻", "eV": {"ωB97M-V": 13.07, "PBE0-D3(BJ)": 13.2, "r²SCAN-D4": 13.16, "B2GP-PLYP-D3(BJ)": 13.05}, "agreement": "They agree on its sign, and span 0.15 eV (1% of ωB97M-V's).", "of_which_eV": {"zero-point": -0.17, "spin–orbit": 0.0}, "dissociation_energy_of_GeMe3(dmae)⁺_into_these_in_ωB97M-V_eV": 5.86}, {"dissociative attachment": "e⁻ + GeMe3(dmae) → GeMe2(dmae)⁻ + CH3", "eV": {"ωB97M-V": 1.8, "PBE0-D3(BJ)": 1.81, "r²SCAN-D4": 1.59, "B2GP-PLYP-D3(BJ)": 1.83}, "agreement": "They agree on its sign, and span 0.24 eV (13% of ωB97M-V's).", "of_which_eV": {"zero-point": -0.29, "spin–orbit": 0.0}}, {"dissociative attachment": "e⁻ + GeMe3(dmae) → GeMe2(dmae) + CH3⁻", "eV": {"ωB97M-V": 3.28, "PBE0-D3(BJ)": 3.28, "r²SCAN-D4": 3.13, "B2GP-PLYP-D3(BJ)": 3.32}, "agreement": "They agree on its sign, and span 0.19 eV (6% of ωB97M-V's).", "of_which_eV": {"zero-point": -0.24, "spin–orbit": 0.0}}, {"ion pair": "e⁻ + GeMe3(dmae) → GeMe2(dmae)⁺ (rearranged) + CH3⁻ + e⁻", "eV": {"ωB97M-V": 7.73, "PBE0-D3(BJ)": 7.77, "r²SCAN-D4": 7.72, "B2GP-PLYP-D3(BJ)": 7.69}, "agreement": "They agree on its sign, and span 0.08 eV (1% of ωB97M-V's).", "of_which_eV": {"zero-point": -0.13, "spin–orbit": 0.0}}]}, {"parts": [{"species": "GeMe3", "name": "trimethylgermanium", "spins": {"GeMe3": "doublet", "GeMe3⁺": "singlet", "GeMe3⁻": "singlet"}, "in_ωB97M-V_eV": {"adiabatic ionisation energy": 6.23, "adiabatic electron affinity": 1.22}}, {"species": "dmae", "name": "2-dimethylaminoethoxyl radical", "spins": {"dmae": "doublet", "dmae⁺": "singlet", "dmae⁻": "singlet"}, "in_ωB97M-V_eV": {"adiabatic ionisation energy, to dmae⁺ (rearranged)": 4.69, "adiabatic electron affinity": 1.74}, "notes": ["dmae⁺ has 1 stretched or broken C–H bond (2.31 Å) and 1 new N–H contact at a bonding distance (1.03 Å).", "In the search's def2-SVP, the lowest form with the neutral's bonds is a triplet 3.1 eV higher, which may not be a minimum."]}], "thresholds": [{"bond dissociation energy at 0 K": "GeMe3(dmae) → GeMe3 + dmae", "eV": {"ωB97M-V": 4.01, "PBE0-D3(BJ)": 3.73, "r²SCAN-D4": 3.55, "B2GP-PLYP-D3(BJ)": 4.14}, "agreement": "They agree on its sign, and span 0.59 eV (15% of ωB97M-V's).", "of_which_eV": {"zero-point": -0.15, "spin–orbit": 0.0}}, {"dissociative ionisation": "e⁻ + GeMe3(dmae) → GeMe3⁺ + dmae + 2 e⁻", "eV": {"ωB97M-V": 10.25, "PBE0-D3(BJ)": 9.99, "r²SCAN-D4": 9.92, "B2GP-PLYP-D3(BJ)": 10.4}, "agreement": "They agree on its sign, and span 0.48 eV (5% of ωB97M-V's).", "of_which_eV": {"zero-point": -0.15, "spin–orbit": 0.0}, "dissociation_energy_of_GeMe3(dmae)⁺_into_these_in_ωB97M-V_eV": 3.04}, {"dissociative ionisation": "e⁻ + GeMe3(dmae) → GeMe3 + dmae⁺ (rearranged) + 2 e⁻", "eV": {"ωB97M-V": 8.7, "PBE0-D3(BJ)": 8.62, "r²SCAN-D4": 8.62, "B2GP-PLYP-D3(BJ)": 8.7}, "agreement": "They agree on its sign, and span 0.08 eV (1% of ωB97M-V's).", "of_which_eV": {"zero-point": -0.02, "spin–orbit": 0.0}, "dissociation_energy_of_GeMe3(dmae)⁺_into_these_in_ωB97M-V_eV": 1.49}, {"dissociative attachment": "e⁻ + GeMe3(dmae) → GeMe3⁻ + dmae", "eV": {"ωB97M-V": 2.79, "PBE0-D3(BJ)": 2.63, "r²SCAN-D4": 2.42, "B2GP-PLYP-D3(BJ)": 2.98}, "agreement": "They agree on its sign, and span 0.56 eV (20% of ωB97M-V's).", "of_which_eV": {"zero-point": -0.22, "spin–orbit": 0.0}}, {"dissociative attachment": "e⁻ + GeMe3(dmae) → GeMe3 + dmae⁻", "eV": {"ωB97M-V": 2.28, "PBE0-D3(BJ)": 2.16, "r²SCAN-D4": 2.05, "B2GP-PLYP-D3(BJ)": 2.32}, "agreement": "They agree on its sign, and span 0.27 eV (12% of ωB97M-V's).", "of_which_eV": {"zero-point": -0.2, "spin–orbit": 0.0}}, {"ion pair": "e⁻ + GeMe3(dmae) → GeMe3⁻ + dmae⁺ (rearranged) + e⁻", "eV": {"ωB97M-V": 7.48, "PBE0-D3(BJ)": 7.52, "r²SCAN-D4": 7.49, "B2GP-PLYP-D3(BJ)": 7.54}, "agreement": "They agree on its sign, and span 0.06 eV (1% of ωB97M-V's).", "of_which_eV": {"zero-point": -0.09, "spin–orbit": 0.0}}]}], "notes": ["In ωB97M-V the lowest dissociative ionisation here is e⁻ + GeMe3(dmae) → GeMe2(dmae)⁺ (rearranged) + CH3 + 2 e⁻, at 7.78 eV. It's the lowest in the other methods too.", "Of the thresholds given, the lowest whose ion keeps its own bonds is e⁻ + GeMe3(dmae) → GeMe3⁺ + dmae + 2 e⁻, at 10.25 eV.", "In ωB97M-V the lowest dissociative attachment here is e⁻ + GeMe3(dmae) → GeMe2(dmae)⁻ + CH3, at 1.80 eV. It's the lowest in the other methods too."]}, "structures": [{"species": "GeMe3(dmae)", "spin": "singlet", "in_ωB97X-D3(BJ)": {"parts": [{"part": "Ge", "count": 1, "Hirshfeld_charge_e": 0.46}, {"part": "Me", "count": 3, "distances_Å": {"Ge–C": 1.946}, "Hirshfeld_charge_e": -0.1}, {"part": "dmae", "count": 1, "distances_Å": {"Ge–O": 1.797, "Ge–N": 3.374}, "Hirshfeld_charge_e": -0.18}], "angles_degrees": {"C–Ge–C": [110, 111, 113], "C–Ge–N": [74, 79, 166], "C–Ge–O": [102, 111], "N–Ge–O": [64]}, "zero_point_energy_eV": 6.968, "atoms_Å": "Ge 0.000 0.000 0.000; C 0.615 -1.772 -0.518; H 1.243 -2.211 0.266; H -0.248 -2.432 -0.703; H 1.201 -1.704 -1.447; C -0.493 0.102 1.881; H -0.671 1.146 2.184; H -1.427 -0.460 2.037; H 0.286 -0.331 2.521; C -1.488 0.536 -1.134; H -2.326 -0.173 -1.043; H -1.843 1.539 -0.856; H -1.168 0.563 -2.187; O 1.233 1.245 -0.397; C 2.188 1.726 0.516; C 3.367 0.775 0.687; N 3.016 -0.419 1.453; C 3.863 -1.551 1.118; C 3.040 -0.168 2.885; H 1.732 1.944 1.501; H 2.567 2.686 0.124; H 3.680 0.463 -0.321; H 4.226 1.312 1.147; H 4.934 -1.374 1.360; H 3.784 -1.775 0.044; H 3.534 -2.442 1.677; H 2.663 -1.049 3.428; H 2.394 0.685 3.139; H 4.064 0.057 3.257"}}, {"species": "GeMe3(dmae)⁺", "spin": "doublet", "⟨S²⟩_in_ωB97M-V": 0.75, "starts_relaxed": {"by the learned potential": 24, "by DFT": 3}, "in_ωB97X-D3(BJ)": {"parts": [{"part": "Ge", "count": 1, "Hirshfeld_charge_e": 0.48, "Hirshfeld_spin": 0.0}, {"part": "Me", "count": 3, "distances_Å": {"Ge–C": 1.93}, "Hirshfeld_charge_e": -0.04, "Hirshfeld_spin": 0.0}, {"part": "dmae", "count": 1, "distances_Å": {"Ge–O": 1.846, "Ge–N": 4.615}, "Hirshfeld_charge_e": 0.65, "Hirshfeld_spin": 0.99}], "angles_degrees": {"C–Ge–C": [113, 114, 115], "C–Ge–N": [101, 103, 110], "C–Ge–O": [102, 106], "N–Ge–O": [4]}, "zero_point_energy_eV": 6.929, "atoms_Å": "Ge 0.000 0.000 0.000; C 0.067 -1.853 -0.536; H 0.370 -2.491 0.307; H -0.926 -2.182 -0.876; H 0.776 -1.992 -1.365; C -1.083 0.345 1.570; H -1.012 1.398 1.881; H -2.139 0.133 1.346; H -0.775 -0.298 2.407; C -0.355 1.238 -1.448; H -1.357 1.039 -1.859; H -0.338 2.284 -1.108; H 0.378 1.111 -2.259; O 1.746 0.308 0.516; C 2.104 1.552 1.008; C 3.646 1.719 0.885; N 4.297 0.628 1.563; C 4.612 -0.560 0.812; C 4.349 0.598 3.005; H 1.817 1.685 2.069; H 1.671 2.397 0.437; H 3.932 1.695 -0.175; H 3.955 2.668 1.348; H 5.243 -0.293 -0.050; H 3.647 -0.945 0.424; H 5.109 -1.302 1.449; H 3.561 -0.088 3.368; H 4.186 1.601 3.416; H 5.324 0.201 3.328"}}], "run_times": ["ωB97X-D3(BJ) relaxations of a neutral species, with its vibrations, and its single points in four functionals and with spin–orbit coupling, and its ions at that structure, its Hartree–Fock orbitals and its dipole in small fields, in PySCF (29 atoms): 1,496 s on 16 vCPUs (AMD EPYC).", "search over the ions' shapes, conformers and spins, with the learned potential OrbMol-v2, 5 runs (4 to 29 atoms): 24 to 163 s each on 4 vCPUs (AMD EPYC).", "ωB97X-D3(BJ) relaxations of a cation, with its vibrations, and its single points in four functionals and with spin–orbit coupling, in PySCF (29 atoms): 2,066 s on 16 vCPUs (AMD EPYC).", "ωB97X-D3(BJ) relaxations of an anion, in PySCF (29 atoms): 1,278 s on 16 vCPUs (AMD EPYC).", "search over shapes, conformers and spins, with the learned potential OrbMol-v2 (25 atoms): 131 s on 4 vCPUs (AMD EPYC).", "ωB97X-D3(BJ) relaxations of a neutral species, with its vibrations, and its single points in four functionals and with spin–orbit coupling, and its ions at that structure, its Hartree–Fock orbitals and its dipole in small fields, in PySCF, 2 runs (16 to 25 atoms): 694 to 2,744 s each on 8 vCPUs (AMD EPYC).", "ωB97X-D3(BJ) relaxations of a cation, with its vibrations, and its single points in four functionals and with spin–orbit coupling, in PySCF, 2 runs (16 to 25 atoms): 469 to 1,599 s each on 8 vCPUs (AMD EPYC, Intel Xeon).", "ωB97X-D3(BJ) relaxations of an anion, with its vibrations, and its single points in four functionals and with spin–orbit coupling, in PySCF, 2 runs (16 to 25 atoms): 386 to 1,955 s each on 8 vCPUs (AMD EPYC).", "ωB97X-D3(BJ) relaxations of a neutral species, with its vibrations, and its single points in four functionals and with spin–orbit coupling, and its ions at that structure, its Hartree–Fock orbitals and its dipole in small fields, in PySCF, 2 runs (4 to 13 atoms): 35 to 501 s each on 4 vCPUs (AMD EPYC).", "ωB97X-D3(BJ) relaxations of a cation, with its vibrations, and its single points in four functionals and with spin–orbit coupling, in PySCF, 2 runs (4 to 13 atoms): 17 to 263 s each on 4 vCPUs (AMD EPYC).", "ωB97X-D3(BJ) relaxations of an anion, with its vibrations, and its single points in four functionals and with spin–orbit coupling, in PySCF, 2 runs (4 to 13 atoms): 29 to 331 s each on 4 vCPUs (AMD EPYC).", "ωB97X-D3(BJ) relaxations of a cation, with a single point in ωB97M-V, in PySCF (16 atoms): 28 s on 4 vCPUs (AMD EPYC)."]}